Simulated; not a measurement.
{"formula": "Pb3Se2Cl2", "space_group": "C2/m", "property": "effective masses", "method": {"name": "r²SCAN+rVV10 without spin–orbit coupling or phonons, as the bare bands' conductivity masses, averaged over each edge's carriers at 300 K", "program": "The DFT code and BoltzTraP2 26.3.1", "known_error": "Without spin–orbit coupling, masses in compounds of Tl, Pb, Bi, Po or At can be far off, and in our tests on two lead chalcogenides were about four times the measured ones or more."}, "notes": ["A carrier's mass is the harmonic mean over directions.", "The distance to the next band is the least at one k-point, among the states within 0.1 eV of the edge.", "Spin–orbit coupling on its heavy atoms can change the masses markedly.", "Coordinates of k are in the reciprocal axes of the conventional cell.", "The remaining notes are on the crystal's structure and ground state.", "Without spin–orbit coupling, the gap in r²SCAN+rVV10 of a compound of Pb, Bi or Po can be far wider than the real one, as it is in PbTe and Bi₂Te₃.", "With spin–orbit coupling a gap in r²SCAN+rVV10 is usually too narrow, so it needn't be nearer the real one than the gap without."], "caution": "The crystal's structure or ground state is in some doubt; see the notes after the results.", "structure": {"cell": {"a": 14.287, "b": 4.344, "c": 6.885, "beta": 93.61}, "sites": [["Pb", "2a", 0, 0, 0], ["Pb", "4i", 0.2624, 0, 0.7446], ["Se", "4i", 0.3627, 0, 0.1171], ["Cl", "4i", 0.1064, 0, 0.3697]], "relaxed_in": "r²SCAN+rVV10", "starting_structure": "a calculated one from the Alexandria database"}, "values": {"electron_mass_mₑ": 0.29, "electron_masses_by_direction_mₑ": {"along b": 0.17, "normal to the bc plane": 0.27, "along c": 1.4}, "electron_density_of_states_mass_mₑ": 0.57, "effective_density_of_conduction_states_at_300_K_per_cm3": 1.1e+19, "conduction_bottom_at": "near k = (0.97, 0, 0.18)", "distance_to_the_next_conduction_band_eV": 0.86, "hole_mass_mₑ": 0.42, "hole_masses_by_direction_mₑ": {"along b": 0.2, "along a": 0.54, "normal to the ab plane": 5.1}, "hole_density_of_states_mass_mₑ": 0.96, "effective_density_of_valence_states_at_300_K_per_cm3": 2.4e+19, "valence_top_at": "near k = (0.97, 0, 0.18)", "distance_to_the_next_valence_band_eV": 0.61}, "ground_state": {"method": "r²SCAN+rVV10", "program": "dft", "energy_above_hull_meV_per_atom": 71, "magnetic_order": "none"}, "notes_on_the_results": {"notes": ["The remaining notes are on the crystal's structure and ground state.", "The crystal's relaxation moved far from the starting structure."]}, "run_times": {"this_property": ["r²SCAN+rVV10 single point with band energies, 7 runs (7 atoms, 48 k-points): from 7 s (bands at 33 k-points) to 31 s (bands at 320 k-points) on 4 vCPUs, summing to 2.1 min.", "BoltzTraP2, band interpolation and Boltzmann transport (7 atoms, 2 bands, 604 irreducible k-points): 32 s on 4 vCPUs (AMD EPYC).", "Together these used 11 vCPU-minutes."]}}